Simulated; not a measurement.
{"formula": "K2BaNpF8", "space_group": "I-4m2", "property": "band gap", "method": {"name": "HSE06, without phonons or spin–orbit coupling", "program": "dft", "known_error": "We have no test on such magnets, and in our tests on four magnetic dioxides of actinides HSE06 missed the measured gap by 0.3 eV on average."}, "notes": ["Spin–orbit coupling, which is left out, splits a partly filled f shell, and may change this gap markedly.", "Coordinates of k are in the reciprocal axes of the conventional cell.", "The remaining notes are on the crystal's structure and ground state.", "A partly filled 5f shell has several states in r²SCAN, and a calculation can end in one that is up to 0.1 eV per atom above the lowest, with another gap and another ranking of the magnetic orders.", "The ground state's moments on neptunium are the spins alone, without the orbital moments that spin–orbit coupling brings. The real moments on neptunium, and their order, may be quite different, or they may vanish.", "r²SCAN puts the filled 5f levels of neptunium too high and the empty ones too low, so the real gap may be much wider than r²SCAN's, as it was by 1.5 to 2 eV in our tests of three dioxides.", "r²SCAN can choose the wrong magnetic order, or give one to a crystal that really has none."], "caution": "The crystal's structure or ground state is in some doubt; see the notes after the results.", "structure": {"cell": {"a": 5.99, "c": 11.73}, "sites": [["K", "2a", 0, 0, 0], ["K", "2c", 0, 0.5, 0.25], ["Ba", "2b", 0, 0, 0.5], ["Np", "2d", 0, 0.5, 0.75], ["F", "16j", 0.2178, 0.2778, 0.6369]], "relaxed_in": "r²SCAN", "starting_structure": "a calculated one from the Alexandria database"}, "values": {"band_gap_eV": 4.15, "gap_type": "direct", "valence_top_at": "zone-boundary point k = (0, 0, 1)", "conduction_bottom_at": "zone-boundary point k = (0, 0, 1)", "least_direct_gap_eV": 4.15, "band_gap_with_spin_orbit_eV": null}, "ground_state": {"method": "r²SCAN", "program": "dft", "energy_above_hull_meV_per_atom": 4, "band_gap_eV": 1.79, "band_gap_with_spin_orbit_eV": 1.55, "magnetic_order": "ferromagnetic", "kind_of_order_is_decided_in_this_method": false}, "notes_on_the_results": {"notes": ["Both edges belong to the majority spin.", "The valence bands are as high at the zone-boundary point k = (0.5, 0.5, 0), to within 0.01 eV.", "The conduction bands are as low at the zone-boundary point k = (0.5, 0, 0.5), to within 0.01 eV.", "HSE06 with spin–orbit coupling isn't set up here for magnets. The change that the coupling makes in r²SCAN would leave a gap of 3.91 eV, but what it does to this partly filled shell there needn't hold in HSE06.", "The remaining notes are on the crystal's structure and ground state.", "The magnetic order is undecided, since the lowest states are too close to rank with confidence."]}, "run_times": {"this_property": ["HSE06 single point with band energies, 2 runs (12 atoms, 32 k-points, bands at 6 k-points, spin-polarised): 1.7 min each on 16 vCPUs (AMD EPYC).", "PBEsol+U single point, 2 runs (12 atoms, 16 k-points, spin-polarised): 6 to 7 s each on 4 vCPUs (AMD EPYC).", "PBEsol+U search for the lowest filling of the orbitals (12 atoms, 16 k-points, spin-polarised, light settings): 22 s on 4 vCPUs (AMD EPYC).", "Together these used 57 vCPU-minutes."]}}